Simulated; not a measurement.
{"formula": "LiMnInBr4", "space_group": "P2_1/m", "property": "relaxed structure and formation energy", "method": {"name": "r²SCAN+U+rVV10 (U = 1.7 eV on Mn)", "program": "dft", "known_error": "On oxides and halides with a U in our tests, it missed measured formation enthalpies by 0.03 eV per atom and volumes by 2% on average. Its competing phases and elements may have used any of our builds. Put on one zero, their energies agreed within 0.13 meV per atom in nine of ten, but about one magnetic run in fifty ended in another state."}, "notes": ["The hull is built from a list of measured and predicted phases of these elements, in the same method. Most of those were relaxed by a learned potential and then loosely by DFT, which in a few left the potential's cell as it was.", "The energies of the metals with a U, and of O₂, F₂ and Cl₂, each have a shift that is fitted to measured formation enthalpies.", "A label such as Br1 counts that element's sites, in the structure's order.", "The formation energy is relative to bcc Li, Mn's fitted energy, fcc In and solid Br₂.", "Our list of phases has no other structure of this formula, so none was compared.", "In our tests on five chlorides and bromides, the gap in r²SCAN with a U was up to 1.5 eV too narrow.", "r²SCAN+U+rVV10 can choose the wrong magnetic order, or give one to a crystal that really has none."], "values": {"formation_energy_eV_per_atom": -1.166, "energy_above_hull_meV_per_atom": 83, "band_gap_eV": 3.53, "gap_is_direct": false, "least_direct_gap_eV": 3.64, "density_g_per_cm3": 4.04, "volume_Å3_per_atom": 29.13, "magnetic_order": "antiferromagnetic", "kind_of_order_is_decided_in_this_method": true, "net_moment_μB_per_formula_unit": 0.0, "dimensions_of_bonding": 3, "is_polar": false, "nearest_neighbours_Å": {"Mn–Br": 2.5, "Li–Br": 2.52, "In–Br": 3.25}, "neighbours": {"Li": "4 Br (1 at 2.52, 1 at 2.54 and 2 at 2.56 Å) [LiBr₄ tetrahedron, angles 93 to 123°]", "Mn": "4 Br (1 at 2.50, 2 at 2.53 and 1 at 2.56 Å) [MnBr₄, with angles of 95, 100, 102 and 127°]", "In": "9 Br at 3.25 to 3.87 Å and 1 Li at 3.73 Å", "Br1": "1 Mn at 2.50 Å, 1 Li at 2.52 Å and 1 In at 3.25 Å", "Br2": "1 Li at 2.54 Å, 1 Mn at 2.56 Å and 4 In (1 at 3.50, 1 at 3.70 and 2 at 3.87 Å)", "Br3": "1 Mn at 2.53 Å, 1 Li at 2.56 Å and 2 In at 3.28 and 3.50 Å"}, "shortest_distances_of_other_pairs_Å": {"Li–Mn": 3.23, "Mn–In": 3.98}, "lowest_mixture_of_other_formulas": [{"formula": "MnInBr3", "space_group": "Pnma", "share_of_atoms": 0.714, "formation_energy_eV_per_atom": -1.054, "structure_is_from": "the Materials Project"}, {"formula": "LiBr", "space_group": "Fm-3m", "share_of_atoms": 0.286, "formation_energy_eV_per_atom": -1.736, "structure_is_from": "the Materials Project"}], "energy_above_that_mixture_meV_per_atom": 83}, "structure": {"cell": {"a": 6.534, "b": 7.41, "c": 8.623, "beta": 102.35}, "sites": [["Li", "2e", 0.1899, 0.25, 0.3324], ["Mn", "2e", 0.6998, 0.25, 0.3471], ["In", "2e", 0.3029, 0.25, 0.9267], ["Br", "2e", 0.0188, 0.25, 0.5675], ["Br", "2e", 0.8699, 0.25, 0.1062], ["Br", "4f", 0.4334, -0.0012, 0.2781]], "relaxed_in": "r²SCAN+U+rVV10 (U = 1.7 eV on Mn)", "before_relaxation": {"source": "a calculated one from the Alexandria database", "space_group": "P2_1/m", "cell": {"a": 6.585, "b": 8.595, "c": 8.638, "beta": 102.52}, "sites": [["Li", "2e", 0.2095, 0.25, 0.3155], ["Mn", "2e", 0.7195, 0.25, 0.3082], ["In", "2e", 0.3273, 0.25, 0.9047], ["Br", "2e", 0.0173, 0.25, 0.5401], ["Br", "2e", 0.8967, 0.25, 0.0785], ["Br", "4f", 0.4601, 0.0305, 0.2656]]}}, "notes_on_the_results": {"notes": ["DFT reaches this structure both by itself and after a learned potential has taken the relaxation's first steps. No distortion of lower symmetry was looked for, except any that an order of spins or orbitals brings, so the crystal may be unstable against one.", "Through its 4 Br, Li shares a face with 1 In, edges with 2 Mn, and corners with 6 In. Through its 4 Br, Mn shares a face with 1 In, edges with 2 Li and 2 In, and corners with 2 In. Through its 9 Br, In shares faces with 1 Li, 1 Mn and 2 In, edges with 2 Mn and 2 In, and corners with 6 Li, 2 Mn and 4 In.", "Occupations of the d shells' natural orbitals, out of 1 for each spin, with U = 1.7 eV on Mn: Mn, majority 1.00 × 4, 0.99 and minority 0.09 × 2, 0.06, 0.04, 0.03.", "The band gap is indirect, from a point near k = (0, 0.3, 0.5) to a point near k = (0.5, 0.33, 0). The least direct gap lies at the zone-boundary point k = (0, 0, 0.5). Here k is in the reciprocal axes of the conventional cell."]}, "run_times": {"relaxation_and_ground_state": ["The learned potential PET-OMat, first guess at the structure, which DFT may not use (14 atoms): 8 s on 4 vCPUs (AMD EPYC).", "r²SCAN+U+rVV10 single point, 16 runs (spin-polarised): from 5 s (28 atoms, 8 k-points, light settings) to 25 s (28 atoms, 24 k-points, light settings) on 16 vCPUs, summing to 3.2 min.", "r²SCAN+U+rVV10 single point, 5 runs (14 atoms, spin-polarised): from 10 s (16 k-points, light settings) to 29 s (24 k-points) on 4 vCPUs (Intel Xeon), summing to 74 s.", "r²SCAN+U+rVV10 relaxation, 6 runs (14 atoms, spin-polarised): from 9 s (24 k-points, 2 steps) to 42 s (24 k-points, 11 steps) on 16 vCPUs, summing to 1.7 min.", "r²SCAN+U+rVV10 single point with band energies, 2 runs (14 atoms, 90 k-points, spin-polarised): 32 s (bands at 51 k-points) and 54 s (bands at 86 k-points) on 16 vCPUs (Intel Xeon).", "Together these used 1.8 vCPU-hours."]}}